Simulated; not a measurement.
{"formula": "Ta3PoI7", "space_group": "P3m1", "property": "Bader charges", "method": {"name": "r²SCAN+rVV10, with Bader's analysis of the density", "program": "our DFT code", "known_error": "In our tests on over 100 crystals, our DFT code's and VASP's mean charges of an element differed by 0.01 e in the median, and by about 0.3 e at most, in perchlorates, where our DFT code's match a calculation with all the electrons."}, "notes": ["Sites are numbered by element in the order of the structure's list, and are given only where an element's atoms differ by 0.05 e or more.", "A Bader charge is not an oxidation state: in a salt it's usually smaller, and in an alloy it also counts how the atoms share the space.", "Our own script averages the atoms' charges, and gives any maximum of the density on a bond between two like atoms of a non-metal or metalloid to those atoms.", "The values leave out spin–orbit coupling.", "The remaining notes are on the crystal's structure and ground state.", "Nearly all the compounds of Po from which the hull is built are copies of like elements' compounds, so a missing competing phase is likelier than usual.", "Without spin–orbit coupling, the gap in r²SCAN+rVV10 of a compound of Pb, Bi or Po can be far wider than the real one, as it is in PbTe and Bi₂Te₃.", "With spin–orbit coupling a gap in r²SCAN+rVV10 is usually too narrow, so it needn't be nearer the real one than the gap without."], "values": {"mean_charges_e": {"Ta": 1.23, "Po": -0.35, "I": -0.48}, "charges_of_unlike_sites_e": {"I1": -0.51, "I2": -0.51, "I3": -0.43}, "mean_basin_volumes_Å3": {"Ta": 16.2, "Po": 36.2, "I": 39.1}}, "structure": {"cell": {"a": 7.633, "c": 7.113}, "sites": [["Ta", "3d", 0.1303, 0.8697, 0], ["Po", "1a", 0, 0, 0.3099], ["I", "1b", "1/3", "2/3", 0.7927], ["I", "3d", 0.5012, 0.4988, 0.2142], ["I", "3d", 0.8306, 0.1694, 0.7406]], "relaxed_in": "r²SCAN+rVV10", "starting_structure": "a calculated one, made by putting other elements into a structure from the Materials Project or the Crystallography Open Database, with its cell estimated from like compounds, by learned potentials and a fit to DFT's volumes"}, "ground_state": {"method": "r²SCAN+rVV10", "program": "our DFT code", "energy_above_hull_meV_per_atom": 3, "magnetic_order": "none"}, "run_times": {"this_property": ["Our DFT code, r²SCAN+rVV10 single point with Bader charges (11 atoms, 150 k-points): 38 s on 4 vCPUs (AMD EPYC)."]}}